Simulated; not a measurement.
{"material": "amorphous InGaZnO₄", "defect": "Ge in place of Ga", "method": "These results are calculated by density functional theory, in the hybrid HSE06 unless a key names another functional. The film is modelled by 6 periodic cells, with no surface, which were chosen from 8 for a low energy and a wide gap. First the learned potential PET-MAD-S 1.6 quenched them from the melt at about 60 K/ps, with springs to keep hot anions from pairing. r²SCAN then aged each by keeping whichever of over 100 local disturbances lowered it, and r²SCAN+rVV10 relaxed it to zero stress. Plain r²SCAN then relaxed its atoms once more. Each site is a random Ga atom of a cell. The film only relaxes about the defect, and isn't melted or annealed with it, so an impurity that was there during growth may be bonded otherwise. Our plane-wave PAW DFT code relaxed each charge at fixed volume and spin, first in r²SCAN (500 eV) from distorted starts and from the neighbouring charges' structures, and then in HSE06 (450 eV) from the best of those, at the k-point (¼, ¼, ¼), with Γ too for the band edges. Spin–orbit coupling and zero-point motion are left out. Charged cells have Kumagai and Oba's correction, and vertical levels that of Gake et al., both in our own code, with the film's dielectric constants from perturbation theory in r²SCAN, at Γ in one to three of its cells.", "known_error": "In our tests, mostly on vacancies, H and main-group guests in oxides and nitrides, a site's thermodynamic level in HSE06 moved by 0.05 eV in VASP at the same structures (root mean square), by 0.2 in a cell four times as large, and by 0.2 with 60% more starts, which moved a mean of six sites by 0.1. Most hardly moved, and a few by 1 eV or more. Those starts moved HSE06's vertical levels by 0.4 eV, and formation energies in both HSE06 and r²SCAN by 0.2, apart from two sites in Si₃N₄. Where we compared them, HSE06's gaps of such cells lay from about 1.5 eV under measured ones (SiO₂ and AlN) to about 1 over (Nb₂O₅), so whether a level near an edge is in a real film's gap isn't settled.", "check_against_measurements": "In HSE06, eleven vertical levels in amorphous oxides were 0.9 eV from measured absorption, photoemission and detrapping energies (root mean square), which misses our bar of 0.6, though an absorption also has the attraction that these leave out. The error in a change was 1.2 eV, against 2.1 for predicting none. HSE06's thermodynamic levels in two silicate glasses failed against redox potentials in melts: under 80% of pairs were in order, and changes were worse than predicting none. A melt compensates each charge and these cells don't, and the errors follow the defect's charge, by about 1 eV for each unit.", "definitions": "A level is the Fermi level at which two relaxed charges are equal in energy, whatever barrier lies between them. A vertical level keeps the atoms of its first charge, and has no attraction between electron and hole. Each method's edges are its own highest filled and lowest empty levels of the same cell with nothing added. They can be tail states, and they and the film's own traps can lie on the miscoordinated atoms that a fast quench leaves. U is the level at which a charge gains an electron less that at which it loses one. It is given only at sites where every carrier is on or beside the defect, and the spin on the Ge changes in both steps with no bond between anions made or broken, so its mean needn't be the difference of the mean levels. A carrier counts as spread if under about half of it lies in a sphere of 15 atoms' volume. So small a cell can't hold a shallow, hydrogen-like state. A state with no unpaired electron is spin-restricted. Each method has its own state of each charge, which is the lowest that it found, except that one with a spread carrier has to be 0.7 eV lower to count, and one with a carrier trapped elsewhere 0.5 eV. Charges that weren't tried can be lower, as the film itself can trap further carriers. A bond is any contact within 0.45 Å of the covalent radii's sum that no third atom bridges at over 80°. Formation energies have the Fermi level at the method's own valence edge, and exchange atoms with Ge and α-Ga. They leave out what the glass itself gained, where undoing the defect shows a gain. If the Ge held all the change, its formal valence would be the charge plus 3. An atom's spin or share is that in its Voronoi cell.", "charges_tried": ["+1", "0", "−1"], "site": "2 of 6", "place_angstrom": [10.68, 6.8, 5.81], "bonds_of_the_Ga_that_was_there_in_r2scan": "O at 1.84, O at 1.84, O at 1.84, O at 1.87 Å", "the_host_cells_atoms_by_number_of_bonds_in_r2scan": {"Ga": {"4": 6, "5": 8, "6": 1}, "In": {"5": 10, "6": 5}, "O": {"3": 24, "4": 36}, "Zn": {"4": 9, "5": 6}}, "structure_before_relaxing_made_from_the_r2scan_host": {"lattice_angstrom": [[10.762, 0.066, 0.097], [0.063, 10.805, 0.177], [0.095, 0.18, 10.939]], "positions_angstrom": {"Ga1": [2.59, 1.94, 9.95], "Ga2": [9.46, 5.18, 1.3], "Ga3": [8.39, 5.13, 3.94], "Ga4": [1.26, 4.55, 8.1], "Ga5": [6.29, 9.72, 11.12], "Ga6": [4.01, 0.73, 1.12], "Ga7": [6.74, 2.55, 2.58], "Ga8": [8.2, 8.57, 4.91], "Ga9": [0.87, 7.82, 10.65], "Ga10": [3.27, 10.95, 4.59], "Ga11": [10.82, 9.31, 8.26], "Ga12": [5.03, 8.96, 6.16], "Ga13": [10.84, 10.17, 5.41], "Ga14": [7.65, 3.0, 7.92], "In15": [9.28, 6.02, 9.02], "In16": [0.11, 2.49, 3.29], "In17": [4.53, 4.32, 8.61], "In18": [1.58, 4.73, 0.12], "In19": [3.79, 6.86, 1.08], "In20": [5.02, 1.25, 7.4], "In21": [2.47, 7.81, 7.76], "In22": [6.45, 4.66, 0.59], "In23": [7.12, 6.26, 6.6], "In24": [5.58, 7.35, 9.18], "In25": [9.94, 1.98, 0.24], "In26": [10.5, 1.49, 8.12], "In27": [7.66, 9.73, 8.04], "In28": [9.11, 10.71, 2.88], "In29": [1.54, -0.77, 1.87], "O30": [0.79, 1.58, 9.8], "O31": [6.65, 2.2, 6.33], "O32": [8.01, 4.81, 7.81], "O33": [10.56, 5.55, 7.14], "O34": [3.7, 5.92, 4.23], "O35": [1.93, 3.27, 3.97], "O36": [2.5, 5.78, 7.56], "O37": [8.74, 2.41, 9.47], "O38": [5.19, 3.3, 3.35], "O39": [0.21, 6.23, 1.0], "O40": [3.24, 0.99, 2.78], "O41": [0.17, 4.73, 9.59], "O42": [0.91, 6.65, 4.17], "O43": [9.47, 10.35, 9.03], "O44": [1.7, 10.01, 4.28], "O45": [2.45, 6.85, 10.43], "O46": [6.78, 5.02, 4.88], "O47": [5.78, 6.3, 1.88], "O48": [5.98, 2.78, 8.81], "O49": [10.55, 3.63, 1.44], "O50": [3.52, 1.16, 5.84], "O51": [9.92, 0.97, 4.46], "O52": [4.34, 8.73, 8.19], "O53": [4.11, 3.74, 6.53], "O54": [4.89, 8.53, 10.82], "O55": [5.25, 6.01, 7.52], "O56": [10.02, 9.07, 4.0], "O57": [6.51, 7.97, 5.59], "O58": [0.98, 3.03, 7.03], "O59": [4.65, 9.75, 4.46], "O60": [8.87, 6.41, 2.65], "O61": [7.66, 8.47, 0.38], "O62": [3.41, 2.37, 0.53], "O63": [7.3, 1.08, 3.52], "O64": [8.87, 6.82, 5.34], "O65": [8.54, 0.46, 0.73], "O66": [9.07, 2.29, 6.86], "O67": [7.85, 4.05, 2.41], "O68": [2.81, 10.54, 0.41], "O69": [7.53, 7.61, 8.38], "O70": [5.66, 10.69, 1.51], "O71": [9.84, 4.11, 4.41], "O72": [6.04, 10.35, 6.89], "O73": [6.3, 2.59, 0.79], "O74": [10.92, 0.94, 1.97], "O75": [0.5, 8.24, 6.59], "O76": [1.64, 9.1, 9.21], "O77": [10.29, 7.79, 9.43], "O78": [2.63, 3.78, 9.35], "O79": [3.59, 0.92, 8.82], "O80": [8.37, 5.52, 10.86], "O81": [0.57, 10.71, 7.01], "O82": [2.87, 4.91, 1.76], "O83": [3.44, 7.96, 5.93], "O84": [5.09, 5.59, 10.27], "O85": [6.61, 10.75, 9.64], "O86": [8.71, 9.92, 6.14], "O87": [10.83, 8.96, 1.07], "O88": [7.55, 9.1, 3.23], "O89": [2.63, 8.15, 2.28], "Zn90": [9.31, 9.74, 10.92], "Zn91": [3.38, 3.04, 2.48], "Zn92": [2.5, 2.79, 5.85], "Zn93": [7.36, 7.53, 2.01], "Zn94": [2.01, 5.19, 3.55], "Zn95": [7.1, 1.61, 10.35], "Zn96": [2.75, 7.88, 4.16], "Zn97": [6.07, 10.35, 3.41], "Zn98": [5.56, 3.35, 5.28], "Zn99": [5.35, 5.39, 3.52], "Zn100": [10.04, 3.86, 6.28], "Zn101": [10.63, 7.55, 2.73], "Zn102": [8.13, 1.13, 5.47], "Zn103": [3.49, 9.87, 9.66], "Zn104": [3.84, 5.79, 6.11], "Ge105": [10.68, 6.8, 5.81]}}, "gap_in_hse06_ev": 2.61, "gap_in_r2scan_ev": 1.39, "levels": [{"charges": "+1/0", "above_valence_edge_in_hse06_ev": null, "below_conduction_edge_in_hse06_ev": null, "notes_on_hse06": ["Here there is no value, as a carrier is spread over the cell at charge 0."]}, {"charges": "0/−1", "above_valence_edge_in_hse06_ev": null, "below_conduction_edge_in_hse06_ev": null, "notes_on_hse06": ["Here there is no value, as a carrier is spread over the cell at charge 0 and −1."]}], "states_in_hse06": [{"charge": "+1", "unpaired_electrons": 0, "lowest_of_the_charges_tried_at_fermi_levels": "throughout the gap", "formation_energy_in_r2scan_ev": -0.82, "correction_included_in_hse06_ev": 0.15, "bonds_of_the_added_Ge": "O at 1.75, O at 1.75, O at 1.75, O at 1.77 Å", "unpaired_electrons_tried_in_either_method": [0], "starts": {"HSE06": 1, "r²SCAN": 7}, "largest_force_ev_per_angstrom": 0.016, "relaxed_positions_of_atoms_that_moved_over_0.15_angstrom": {"Ga3": [8.34, 4.95, 3.84], "Ga13": [10.86, 10.32, 5.3], "O40": [3.67, 1.13, 2.92], "O42": [0.76, 6.55, 4.23], "O44": [1.72, 10.22, 4.2], "O62": [3.22, 2.32, 0.6], "O64": [8.95, 7.0, 5.49], "Zn96": [3.15, 8.0, 4.12]}}, {"charge": "0", "unpaired_electrons": 1, "carriers": "some spread over the cell", "bonds_of_the_added_Ge": "O at 1.75, O at 1.75, O at 1.75, O at 1.77 Å", "atoms_with_most_spin": [{"atom": "In16", "spin": 0.02, "from_the_added_atom_angstrom": 4.9, "bonds": "O at 2.08, O at 2.12, O at 2.13, O at 2.14, O at 2.23 Å"}], "unpaired_electrons_tried_in_either_method": [1], "starts": {"HSE06": 2, "r²SCAN": 12}, "largest_force_ev_per_angstrom": 0.02, "relaxed_positions_of_atoms_that_moved_over_0.15_angstrom": {"Ga3": [8.35, 4.95, 3.84], "Ga13": [10.86, 10.31, 5.31], "O40": [3.65, 1.13, 2.91], "O42": [0.77, 6.56, 4.23], "O44": [1.72, 10.21, 4.21], "O62": [3.25, 2.33, 0.6], "O64": [8.96, 7.0, 5.49], "Zn96": [3.14, 8.0, 4.12]}}, {"charge": "−1", "unpaired_electrons": 0, "carriers": "some spread over the cell", "bonds_of_the_added_Ge": "O at 1.75, O at 1.75, O at 1.75, O at 1.77 Å", "other_minima": [{"uncorrected_energy_over_this_in_hse06_ev": 0.98, "unpaired_electrons": 2}], "unpaired_electrons_tried_in_either_method": [0, 2], "starts": {"HSE06": 2, "r²SCAN": 21}, "largest_force_ev_per_angstrom": 0.022, "relaxed_positions_of_atoms_that_moved_over_0.15_angstrom": {"Ga3": [8.35, 4.96, 3.84], "Ga13": [10.86, 10.31, 5.31], "O40": [3.65, 1.12, 2.91], "O42": [0.78, 6.58, 4.23], "O44": [1.72, 10.2, 4.22], "O62": [3.27, 2.34, 0.6], "O64": [8.96, 6.99, 5.48], "Zn96": [3.13, 8.0, 4.13]}}]}